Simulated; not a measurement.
{"formula": "MnSb3(PO4)4", "space_group": "Pm", "property": "Bader charges", "method": {"name": "r²SCAN+U (U = 1.7 eV on Mn), with Bader's analysis of the density", "program": "our DFT code", "known_error": "In our tests on over 100 crystals, our DFT code's and VASP's mean charges of an element differed by 0.01 e in the median, and by about 0.3 e at most, in perchlorates, where our DFT code's match a calculation with all the electrons."}, "notes": ["Sites are numbered by element in the order of the structure's list, and are given only where an element's atoms differ by 0.05 e or more.", "A Bader charge is not an oxidation state: in a salt it's usually smaller, and in an alloy it also counts how the atoms share the space.", "Our own script averages the atoms' charges, and gives any maximum of the density on a bond between two like atoms of a non-metal or metalloid to those atoms.", "Electrons between the atoms, as in an electride, count as an atom's unless the density has a maximum there.", "The values leave out spin–orbit coupling.", "The remaining notes are on the crystal's structure and ground state.", "r²SCAN+U can choose the wrong magnetic order, or give one to a crystal that really has none."], "caution": "The crystal's structure or ground state is in some doubt; see the notes after the results.", "values": {"mean_charges_e": {"Mn": 1.86, "Sb": 2.16, "P": 3.87, "O": -1.49}, "charges_of_unlike_sites_e": {"Sb1": 2.12, "Sb2": 2.13, "Sb3": 2.24}, "mean_basin_volumes_Å3": {"Mn": 10.3, "Sb": 17.4, "P": 2.8, "O": 15.3}}, "structure": {"cell": {"a": 4.99, "b": 6.553, "c": 9.837, "beta": 96.66}, "sites": [["Mn", "1a", 0.2093, 0, -0.0147], ["Sb", "1a", 0.2293, 0, 0.4391], ["Sb", "1b", 0.7554, 0.5, 0.1106], ["Sb", "1b", 0.83, 0.5, 0.5962], ["P", "1a", 0.7671, 0, 0.1753], ["P", "1a", 0.8493, 0, 0.6865], ["P", "1b", 0.192, 0.5, 0.8948], ["P", "1b", 0.2351, 0.5, 0.3786], ["O", "1a", 0.1235, 0, 0.6253], ["O", "1a", 0.4584, 0, 0.1541], ["O", "1a", 0.8482, 0, 0.3325], ["O", "1a", 0.9189, 0, 0.8411], ["O", "1b", 0.1789, 0.5, 0.7369], ["O", "1b", 0.1381, 0.5, 0.2265], ["O", "1b", 0.5407, 0.5, 0.3957], ["O", "1b", 0.893, 0.5, 0.9278], ["O", "2c", 0.1117, 0.3208, 0.4561], ["O", "2c", 0.3354, 0.306, 0.9538], ["O", "2c", 0.8924, 0.1823, 0.1075], ["O", "2c", 0.6833, 0.1876, 0.6346]], "relaxed_in": "r²SCAN+U (U = 1.7 eV on Mn)", "starting_structure": "a calculated one from the Materials Project"}, "ground_state": {"method": "r²SCAN+U", "program": "our DFT code", "energy_above_hull_meV_per_atom": 86, "magnetic_order": "ferromagnetic", "kind_of_order_is_decided_in_this_method": false}, "notes_on_the_results": {"notes": ["The remaining notes are on the crystal's structure and ground state.", "The crystal's relaxation moved far from the starting structure.", "The magnetic order is undecided, since the lowest states are too close to rank with confidence.", "The ground state's Fermi level lies about 0.3 eV below a gap of about 2.8 eV, with 1 hole between them for every 24 atoms. A functional without exact exchange, or a high symmetry, can spread out a carrier that the real crystal traps.", "The crystal comes out as a metal with its U, which suits insulators: a U favours moments, and an order of charges or orbitals that would open a gap can be missed."]}, "run_times": {"this_property": ["Our DFT code, r²SCAN+U single point with Bader charges (24 atoms, 288 k-points, spin-polarised): 2.8 min on 16 vCPUs (AMD EPYC)."]}}